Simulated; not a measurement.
{"step": "AlI* + H* → Al* + HI*", "face": "CoAl(110)", "about": "Part of a network of reactions for the thermal atomic layer deposition of CoAl on itself. The slab was cut from the crystal at rev-vdW-DF2's lattice (a = 2.839 Å), and is 6.2 Å thick, with its lowest 50% of atoms held and Al and Co outermost. It's the face that NiAl and RhAl have lowest in rev-vdW-DF2, and its surface energy is 5% above that of CoAl's own lowest, (210), at the middle of the film's range of chemical potentials. In rev-vdW-DF2's tests of this slab with Cl, CO and an adatom, a finer k-mesh than the energies' moved an energy of adsorption by up to 0.02 eV (0.8%), a wider cell (where the site was the same) by 0.006 eV (0.3%), and more held layers by 0.04 eV (1.9%), where the percentages are of those energies' mean size. The clean slab has no moment in rev-vdW-DF2, but r²SCAN+rVV10 has a magnetic state that is 41 meV an atom lower, which isn't used.", "method": "Plane-wave PAW DFT in our DFT code. rev-vdW-DF2 made the structures and vibrations, from starts that learned potentials proposed, and r²SCAN+rVV10, optB88-vdW and RPBE are single points on those structures. optB88-vdW is close kin to rev-vdW-DF2, so their agreement shows little, and RPBE has no dispersion, so it binds large fragments too weakly. A star marks what is adsorbed. Each fragment is alone in its cell on a clean face, where a film that grows is crowded and rough. Energies are electronic, with no zero-point energy unless they say so. The slab is Al32Co32, with its lowest 32 atoms held, in a cell of 0.91 nm² by 25 Å, with a dipole correction. Its k-mesh is 2×2 shifted for structures and 3×3 shifted for energies, which are extrapolated from a Gaussian smearing of 0.2 eV. Each energy had a search for lower electronic states. rev-vdW-DF2's also tested for a magnet, and the other methods have spin only where it found one. Wavenumbers are with the slab held still, so by the reduced mass the stretch of a bond to one of its atoms is too low, by up to about half where that atom is much the lighter. Reactants and products are each at their lowest found, and apart, from runs that aren't among those timed here. Atoms count as bonded within 1.22 times the sum of their covalent radii plus 0.1 Å, and hollows of different stacking aren't told apart.", "search": "The learned potential PET-MAD began 36 scans and 80 guesses with the bonds half made, and refined the lowest. Another learned potential climbed from 32 copies of the lowest tops. DFT tried 2 of the lowest paths, and a lower one may exist. Moves between sites and conformers are taken to be faster than the step. One calculator jumped between all these structures, which is the likely cause of any warning on its trajectory's energy.", "known_errors": ["Against 15 barriers of small molecules on Ru, Rh, Ir and NiAl, derived from measurements (three are those of functionals that match molecular beams, one of them RPBE), the mean absolute error was 0.41 eV (46% of the mean size) in rev-vdW-DF2, 0.50 (55%) in r²SCAN+rVV10, 0.35 (39%) in optB88-vdW and 0.16 (18%) in RPBE. On average rev-vdW-DF2 put the 7 from the gas 0.56 eV (77%) too low, the 5 splittings on the surface 0.29 eV (31%) too low and the 3 recombinations 0.28 eV (22%) too high. In rev-vdW-DF2, 29 differences between them of over 0.2 eV (0.87 on average) were 58% off, and 86% had the right sign. So rev-vdW-DF2 missed our pass mark (0.2 eV and 25%, with differences under 50% off and 85% right in sign). RPBE met it. Trends between faces are barely tested. No measured case had a halogen, a precursor or a large ligand, or was on Mo or a silicide.", "In all 26 whole reactions that were checked against tabulated enthalpies (of metal halides, carbonyls and RuO₄), all four methods put the way from the gaseous precursor to the film too far uphill, by a mean 1.6 to 1.9 eV a molecule (47% to 57% of the mean size). Their spread doesn't show this error, and how it's shared among the steps is unknown.", "A random 162 steps were searched again on PET-MAD alone, about three times as hard and from another seed. In rev-vdW-DF2 its top was over 0.1 eV lower (about 14% of a typical barrier) in 24, and that much higher in 11. Only 10 of the lower ones were converged saddles that lead to the products, and those were at most 0.5 eV lower.", "As a test of the program alone, VASP made r²SCAN+rVV10 single points on the same structures for 1099 steps of smaller fragments without spin. Its barriers differed from our DFT code's by a mean 0.004 eV (0.6% of their mean size), and by at most 0.03."], "outcome": "On the lowest proposed path DFT found no saddle, and its products relaxed straight back to the reactants. The path may rise further, so the barrier is a lower bound for it. The top is no stationary point: DFT relaxed it with its reacting coordinates held where PET-MAD's path was highest, and with springs on any other bond within the adsorbate that was about to part.", "top_above_the_reactants_eV": {"rev-vdW-DF2": 1.84, "r²SCAN+rVV10": 2.0, "optB88-vdW": 1.9, "RPBE": 2.2, "range": "0.36 eV, 18% of their mean size (0.16 eV without RPBE)"}, "reaction_energy_eV": {"rev-vdW-DF2": 2.1, "r²SCAN+rVV10": 2.3, "optB88-vdW": 2.13, "RPBE": 2.39, "range": "0.29 eV, 13% of their mean size (0.20 eV without RPBE)", "signs": "agree"}, "rates": {"about": "By transition-state theory, at kT/h over the highest in free energy of the top and the two sides, with no tunnelling, diffusion or count of equivalent paths. Where two fragments meet, a constant is per site, and is to be multiplied by both coverages. The adsorbate's atoms vibrate harmonically on a rigid slab, with imaginary modes and those under 50 cm⁻¹ raised to that, which understates the entropy of what is loosely bound.", "°C": [200, 300, 400], "forward": {"rev-vdW-DF2_zero_point_change_to_the_top_eV": -0.04, "rev-vdW-DF2_prefactor_over_the_top_at_300_°C_per_s": "8.6e+12", "log10_rate_constant_per_s": {"rev-vdW-DF2": [-9.0, -5.0, -2.1], "r²SCAN+rVV10": [-11.1, -6.7, -3.6], "optB88-vdW": [-9.3, -5.3, -2.4], "RPBE": [-12.0, -7.5, -4.3], "range": [3.0, 2.5, 2.2], "range_without_RPBE": [2.1, 1.7, 1.5]}}, "backward": "In every method its free energy only falls, so it's at the theory's ceiling of kT/h, about 1e13 per s."}, "in_rev-vdW-DF2": {"apart": {"AlI*": "Al to 2 Al and 2 Co", "H*": "H to 2 Co", "Al*": "Al to 2 Al and 2 Co", "HI*": "I to 1 Co"}, "along_the_path": {"before": {"eV_against_the_top_on_the_structures_mesh": -1.42, "parting_Al1–I2_Å": 3.07, "forming_I2–H3_Å": 3.25, "bonded": "Al to 2 Al and 2 Co; I to 2 Al and 2 Co; H to 2 Co"}, "top": {"eV_against_the_top_on_the_structures_mesh": 0.0, "parting_Al1–I2_Å": 4.63, "forming_I2–H3_Å": 1.75, "bonded": "Al to 2 Al and 2 Co; I to 1 Co; H to 1 Co"}}, "at_the_top": {"bonds_to_the_slab_Å": {"Al1–Co(s)": [2.3, 2.31], "Al1–Al(s)": [2.74, 2.74], "I2–Co(s)": [2.62], "H3–Co(s)": [1.69]}, "own_bonds_Å": {"I2–H3": 1.75}, "bader_charge_e": 0.5, "bader_charges_e": {"Al1": 0.82, "I2": -0.14, "H3": -0.17}, "work_function_eV": {"clean": 5.0, "with_it": 4.59}, "d_band_centre_of_the_bonded_atoms_when_clean_eV": -0.72, "largest_move_of_a_slab_atom_Å": 0.16, "wavenumbers_cm-1": "510i 28i 47 86 175 188 289 795 1207", "structure_Å": "Al1 0.00 0.00 1.68; I2 -2.62 -3.71 2.56; H3 -3.20 -4.52 1.11; Al(s) -1.71 1.20 -0.10; Al(s) 1.70 -1.21 -0.10; Co(s) 0.83 1.17 -0.13; Co(s) -0.82 -1.16 -0.14; Co(s) -2.49 -3.52 -0.05"}}, "notes": ["In rev-vdW-DF2, r²SCAN+rVV10, optB88-vdW, RPBE the top lies below the reactants or the products, so the barrier is only the rise to the higher of those."], "run_times": ["a search for a fragment's poses with the learned potential PET-MAD (66 atoms): 106 s on 16 vCPUs (AMD EPYC).", "a search for a step's saddles with the learned potential PET-MAD (67 atoms): 2,725 s on 16 vCPUs (AMD EPYC).", "rev-vdW-DF2 search for a saddle and its ends in our DFT code, with the learned potential PET-MAD choosing the steps, 2 runs (67 atoms): 381 to 1,250 s each on 16 vCPUs (AMD EPYC).", "rev-vdW-DF2 relaxation of a slab in our DFT code (64 atoms): 17 s on 16 vCPUs (AMD EPYC).", "rev-vdW-DF2 single point on a slab in our DFT code, with a search for lower electronic states, 3 runs (64 to 67 atoms): 11 to 308 s each on 16 vCPUs (AMD EPYC).", "r²SCAN+rVV10 single point on a slab in our DFT code, with a search for lower electronic states, 2 runs (64 to 67 atoms): 66 to 67 s each on 16 vCPUs (AMD EPYC).", "optB88-vdW single point on a slab in our DFT code, with a search for lower electronic states, 2 runs (64 to 67 atoms): 23 to 69 s each on 16 vCPUs (AMD EPYC).", "RPBE single point on a slab in our DFT code, with a search for lower electronic states, 2 runs (64 to 67 atoms): 18 to 34 s each on 16 vCPUs (AMD EPYC).", "searches for saddles and their ends with a learned potential, and not DFT (67 atoms): 30 s on one shared H100.", "rev-vdW-DF2 force constants of an adsorbate by finite differences in our DFT code (67 atoms): 218 s on 16 vCPUs (AMD EPYC)."]}